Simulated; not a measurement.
{"formula": "Nb2V4W3", "space_group": "P-3m1", "property": "Bader charges", "method": {"name": "r²SCAN, with Bader's analysis of the density", "program": "our DFT code", "known_error": "In our tests on over 100 crystals, our DFT code's and VASP's mean charges of an element differed by 0.01 e in the median, and by about 0.3 e at most, in perchlorates, where our DFT code's match a calculation with all the electrons."}, "notes": ["Sites are numbered by element in the order of the structure's list, and are given only where an element's atoms differ by 0.05 e or more.", "A Bader charge is not an oxidation state: in a salt it's usually smaller, and in an alloy it also counts how the atoms share the space.", "Our own script averages the atoms' charges, and gives any maximum of the density on a bond between two like atoms of a non-metal or metalloid to those atoms.", "Electrons between the atoms, as in an electride, count as an atom's unless the density has a maximum there.", "The values leave out spin–orbit coupling."], "values": {"mean_charges_e": {"Nb": 0.35, "V": 0.56, "W": -0.97}, "charges_of_unlike_sites_e": {"V1": 0.62, "V2": 0.49, "W1": -1.29, "W2": -0.81}, "mean_basin_volumes_Å3": {"Nb": 15.5, "V": 11.3, "W": 20.0}}, "structure": {"cell": {"a": 4.415, "c": 8.058}, "sites": [["Nb", "2d", "1/3", "2/3", 0.2168], ["V", "2c", 0, 0, 0.3343], ["V", "2d", "1/3", "2/3", 0.8871], ["W", "1a", 0, 0, 0], ["W", "2d", "1/3", "2/3", 0.5567]], "relaxed_in": "r²SCAN", "starting_structure": "a calculated one from the Alexandria database"}, "ground_state": {"method": "r²SCAN", "program": "our DFT code", "energy_above_hull_meV_per_atom": 70, "magnetic_order": "none"}, "run_times": {"this_property": ["Our DFT code, r²SCAN single point with Bader charges (9 atoms, 726 k-points): 30 s on 4 vCPUs (AMD EPYC)."]}}